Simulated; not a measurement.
{"formula": "ThAs2", "space_group": "Pnma", "property": "orbital make-up of the electronic states", "method": {"name": "r²SCAN, with Löwdin's projections of the states", "program": "our DFT code", "known_error": "In our tests on 61 crystals, our DFT code and VASP agreed within 0.05 eV on a centre and 1 point on a share nine times in ten, but another choice of orbitals often changes a share by 10 to 60% of itself, and typically moves a centre by 0.1 eV, or by 0.3 for an early metal's d and 0.7 for a metal's p."}, "notes": ["Our DFT code projects the states on free atoms' orbitals, made orthogonal by Löwdin's method, and our own script averages over energy, so counts and shares are approximate.", "A shell's centre is the mean energy of the middle 80% of its filled states, over all its element's atoms, and its marks are the means around their 10% and 90% points. Its count includes its share of the bonds, so a formally empty shell has one too.", "Energies are from the Fermi level, and states are counted down to −12 eV, or −17 for Th 6d, As 4s and As 4p. A shell may have gaps between its marks, so its centre is a mean and needn't be a level. Weight in a distant band can pull a mark far out, and the centre too.", "Densities of states are of both spins, and are converged to about 5%, except beside narrow peaks and in dips. Those at the Fermi level are averaged over about 0.1 eV, so beside a steep edge they take in its tail.", "The rest of the states lies in shells that aren't named, such as most elements' outer s, or in no orbital, as between the atoms. Most metals' empty p shells aren't projected on, so their neighbours' counts and shares take in part of that weight.", "The d shell of Th is wide enough to take in part of the neighbours' states, so its weight in the filled states and at the Fermi level can be too high.", "The f shell of Th is empty in the free atom, so its count is mixed in from other states, and its weight in the filled states and at the Fermi level depends much on the projection.", "These states are calculated without spin–orbit coupling, which would split Th 5f and Th 6d."], "values": {"filled_shells": {"Th 6d": {"electrons_per_atom": 2.6, "centre_eV": null, "lower_mark_eV": null, "upper_mark_eV": -1.3}, "Th 5f": {"electrons_per_atom": 0.6, "centre_eV": -1.83, "lower_mark_eV": -5.7, "upper_mark_eV": -0.7}, "As 4s": {"electrons_per_atom": 1.6, "centre_eV": -10.46, "lower_mark_eV": -12.6, "upper_mark_eV": -7.1}, "As 4p": {"electrons_per_atom": 3.5, "centre_eV": -2.67, "lower_mark_eV": -5.2, "upper_mark_eV": -1.0}}, "states_at_the_fermi_level_per_eV_per_atom": 0.055, "mean_states_per_eV_per_atom_in_ranges_from_the_fermi_level": {"−1.5 to 0 eV": 0.49, "−0.3 to 0 eV": 0.091, "0 to 0.3 eV": 0.067, "0 to 1.5 eV": 0.45}, "shares_at_the_fermi_level_percent": {"As 4p": 42, "Th 6d": 33, "Th 5f": 16, "As 4s": 4, "the rest": 4}, "states_at_the_fermi_level_per_eV_per_atom_of_its_element": {"Th 6d": 0.055, "Th 5f": 0.027, "As 4s": 0.004, "As 4p": 0.035}}, "structure": {"cell": {"a": 7.36, "b": 4.033, "c": 9.816}, "sites": [["Th", "4c", 0.2032, 0.25, 0.1522], ["As", "4c", 0.0975, 0.25, 0.4577], ["As", "4c", 0.1022, 0.25, 0.8387]], "relaxed_in": "r²SCAN", "starting_structure": "a calculated one from the Open Quantum Materials Database"}, "ground_state": {"method": "r²SCAN", "program": "our DFT code", "energy_above_hull_meV_per_atom": 0, "magnetic_order": "none"}, "notes_on_the_results": {"notes": ["Part of Th 6d lies far down, among the s bands, which pull its lower mark down to −10.3 eV, and can pull its centre too, which comes out at −3.42 eV, so neither is given as a value.", "Within 1.5 eV of the Fermi level the density of states, per eV and atom and averaged over about 0.1 eV, is highest (1.01) at +1.30 eV. Within 1.5 eV of the Fermi level it is lowest (0.041) at +0.05 eV."]}, "run_times": {"this_property": ["Our DFT code, r²SCAN single point with density of states (12 atoms, 180 k-points, 1,008-point k-mesh for the density of states): 34 s on 16 vCPUs (AMD EPYC)."]}}